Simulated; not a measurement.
{"formula": "C8H5BrO3", "space_group": "P2_1/c", "property": "effective masses", "method": {"name": "r²SCAN+rVV10 without spin–orbit coupling or phonons, as the bare bands' conductivity masses, averaged over each edge's carriers at 300 K", "program": "The DFT code and BoltzTraP2 26.3.1"}, "notes": ["A carrier's mass is the harmonic mean over directions.", "The distance to the next band is the least at one k-point, among the states within 0.1 eV of the edge.", "A density-of-states mass gives the effective density of states at 300 K, and can lie under the conductivity mass where a band isn't parabolic.", "Coordinates of k are in the reciprocal axes of the conventional cell.", "The remaining notes are on the crystal's structure and ground state.", "In a crystal of molecules, the gap in r²SCAN+rVV10 was typically 35 to 45% narrower than by G₀W₀ in our tests."], "values": {"electron_mass_mₑ": 9.3, "electron_masses_by_direction_mₑ": {"along b": 3.9, "at 35° from the normal to the bc plane": 23, "at 20° from [10−1]": 41}, "electron_density_of_states_mass_mₑ": 7.2, "effective_density_of_conduction_states_at_300_K_per_cm3": 4.8e+20, "conduction_bottom_at": "zone-boundary point k = (0.5, 0, 0)", "distance_to_the_next_conduction_band_eV": 0.0, "hole_mass_mₑ": 8.8, "hole_masses_by_direction_mₑ": {"at 31° from [10−1]": 5.8, "at 27° from [101]": 12, "along b": 12}, "hole_density_of_states_mass_mₑ": 8.4, "effective_density_of_valence_states_at_300_K_per_cm3": 6.1e+20, "valence_top_at": "zone-boundary point k = (0.5, 0, 0)", "distance_to_the_next_valence_band_eV": 0.0}, "structure": {"cell": {"a": 7.408, "b": 3.861, "c": 25.715, "beta": 101.52}, "sites": [["C", "4e", 0.0266, 0.1101, 0.3715], ["C", "4e", 0.0393, 0.7049, 0.0833], ["C", "4e", 0.0843, 0.0942, 0.6676], ["C", "4e", 0.2076, 0.2313, 0.3644], ["C", "4e", 0.212, 0.5997, 0.0766], ["C", "4e", 0.2627, 0.1923, 0.661], ["C", "4e", 0.3246, 0.0967, 0.615], ["C", "4e", 0.379, 0.1019, 0.2014], ["H", "4e", 0.048, 0.1358, 0.9461], ["H", "4e", 0.1181, 0.1708, 0.2329], ["H", "4e", 0.2571, 0.1196, 0.3303], ["H", "4e", 0.459, 0.1848, 0.6098], ["H", "4e", 0.5131, 0.0196, 0.1934], ["O", "4e", 0.0192, 0.193, 0.7098], ["O", "4e", 0.2995, 0.0554, 0.8932], ["O", "4e", 0.3319, 0.0148, 0.243], ["Br", "4e", 0.2949, 0.7369, 0.0147]], "relaxed_in": "r²SCAN+rVV10", "starting_structure": "a measured one from the Crystallography Open Database"}, "ground_state": {"method": "r²SCAN+rVV10", "program": "dft", "energy_above_hull_meV_per_atom": 284, "magnetic_order": "none"}, "notes_on_the_results": {"notes": ["The remaining notes are on the crystal's structure and ground state.", "Its volume ends 5% smaller than in the measured structure from which it began. The calculation leaves out thermal and zero-point expansion."], "on_the_method": {"known_error": "We have no test on crystals of molecules or on bands as narrow as its electrons' and holes', whose masses depend strongly on the functional, and whose real carriers often hop as small polarons."}}, "run_times": {"this_property": ["r²SCAN+rVV10 single point with band energies, 6 runs (68 atoms, 18 k-points): from 7 s (bands at 1 k-point) to 95 s (bands at 320 k-points) on 16 vCPUs (AMD EPYC), summing to 4.3 min.", "BoltzTraP2, band interpolation and Boltzmann transport (68 atoms, 12 bands, 303 irreducible k-points): 3 s on 4 vCPUs (AMD EPYC).", "Together these used 69 vCPU-minutes."]}}